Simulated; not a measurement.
{"formula": "Zr6PtC4", "space_group": "Cmcm", "property": "relaxed structure and formation energy", "method": {"name": "r²SCAN", "program": "dft", "known_error": "On alloys and other crystals with few anions or none in our tests, it missed measured formation enthalpies by 0.05 eV per atom and volumes by 1.5% on average. Its competing phases and elements may have used any of our builds. Put on one zero, their energies agreed within 0.13 meV per atom in nine of ten, but about one magnetic run in fifty ended in another state."}, "notes": ["A learned potential took the relaxation's first steps, and DFT finished it. No distortion of lower symmetry was looked for, except any that an order of spins or orbitals brings, so the crystal may be unstable against one.", "The values with spin–orbit coupling rest on a further run, with no atom moved. All the others leave it out.", "The hull is built from a list of measured and predicted phases of these elements, in the same method. Most of those were relaxed by a learned potential and then loosely by DFT, which in a few left the potential's cell as it was.", "In our tests the cohesive energies of 22 transition metals missed by 0.4 eV per atom on average, and a compound carries its elements' errors in proportion.", "The states at the Fermi level are averaged over about 0.1 eV.", "A label such as Zr1 counts that element's sites, in the structure's order.", "The formation energy is relative to ω-Zr (lower in r²SCAN than its usual form), fcc Pt and graphite.", "Our list of phases has no other structure of this formula, so none was compared."], "structure": {"cell": {"a": 3.375, "b": 11.206, "c": 17.711}, "sites": [["Zr", "4a", 0, 0, 0], ["Zr", "4c", 0, 0.1545, 0.25], ["Zr", "8f", 0, 0.2763, 0.5779], ["Zr", "8f", 0, 0.4587, 0.151], ["Pt", "4c", 0, 0.8357, 0.25], ["C", "8f", 0, 0.0896, 0.1218], ["C", "8f", 0, 0.3609, 0.0396]], "relaxed_in": "r²SCAN", "before_relaxation": {"source": "a calculated one from the Alexandria database", "space_group": "Cmcm", "cell": {"a": 3.382, "b": 11.255, "c": 17.785}, "sites": [["Zr", "4a", 0, 0, 0], ["Zr", "4c", 0, 0.1536, 0.25], ["Zr", "8f", 0, 0.2755, 0.5778], ["Zr", "8f", 0, 0.4593, 0.1503], ["Pt", "4c", 0, 0.8361, 0.25], ["C", "8f", 0, 0.0901, 0.1219], ["C", "8f", 0, 0.3609, 0.0395]]}}, "values": {"formation_energy_eV_per_atom": -1.005, "energy_above_hull_meV_per_atom": 0, "cohesive_energy_eV_per_atom": 7.39, "band_gap_eV": 0.0, "states_at_fermi_level_per_eV_per_atom": 0.29, "unenhanced_sommerfeld_coefficient_mJ_per_K2_per_mol_of_atoms": 0.69, "density_g_per_cm3": 7.84, "volume_Å3_per_atom": 15.22, "magnetic_order": "none", "formation_energy_with_spin_orbit_eV_per_atom": -1.005, "band_gap_with_spin_orbit_eV": 0.0, "states_at_fermi_level_with_spin_orbit_per_eV_per_atom": 0.29, "dimensions_of_bonding": 3, "is_polar": false, "nearest_neighbours_Å": {"Zr–C": 2.26, "Zr–Pt": 2.64}, "neighbours": {"Zr1": "6 C (2 at 2.38 and 4 at 2.40 Å) and 12 Zr at 3.20 to 3.39 Å [ZrC₆ octahedron]", "Zr2": "2 C at 2.38 Å (144° apart), 2 Pt at 2.64 Å and 10 Zr (4 at 3.28, 2 at 3.37 and 4 at 3.57 Å)", "Zr3": "5 C (1 at 2.29, 2 at 2.38 and 2 at 2.39 Å), 12 Zr at 3.24 to 3.57 Å and 1 Pt at 3.30 Å", "Zr4": "3 C (1 at 2.26 and 2 at 2.29 Å), 2 Pt at 2.80 Å and 10 Zr at 3.20 to 3.51 Å", "Pt": "8 Zr (2 at 2.64, 4 at 2.80 and 2 at 3.30 Å)", "C1 and C2": "6 Zr at 2.26 to 2.40 Å"}, "shortest_distances_of_other_pairs_Å": {"Pt–Pt": 3.37}, "lowest_mixture_of_other_formulas": [{"formula": "Zr6C5", "space_group": "C2/m", "share_of_atoms": 0.667, "formation_energy_eV_per_atom": -0.975, "structure_is_from": "Alexandria"}, {"formula": "ZrPt", "space_group": "Cmcm", "share_of_atoms": 0.182, "formation_energy_eV_per_atom": -1.207, "structure_is_from": "the Materials Project"}, {"formula": "Zr3C2", "space_group": "Fddd", "share_of_atoms": 0.151, "formation_energy_eV_per_atom": -0.885, "structure_is_from": "OQMD"}], "energy_above_that_mixture_meV_per_atom": -1}, "notes_on_the_results": {"notes": ["Through its 2 to 6 C, each Zr shares edges with 0 to 12 Zr, and corners with 6 to 10 Zr (Zr–C–Zr 89 to 179°). That count leaves out Pt.", "No lower state came from starting with parallel spins."]}, "run_times": {"relaxation_and_ground_state": ["The learned potential PET-MAD, first guess at the structure, which DFT may not use (22 atoms): 12 s on 4 vCPUs (AMD EPYC).", "r²SCAN single point, 2 runs (22 atoms): 21 s (96 k-points, light settings) and 27 s (40 k-points, spin-polarised) on 4 vCPUs (AMD EPYC).", "r²SCAN single point, 3 runs (22 atoms): from 17 s (300 k-points) to 45 s (96 k-points, spin-polarised, light settings) on 16 vCPUs (AMD EPYC), summing to 81 s.", "r²SCAN relaxation (22 atoms, 160 k-points, 6 steps): 19 s on 16 vCPUs (Intel Xeon).", "r²SCAN single point with band energies (22 atoms, 160 k-points, bands at 143 k-points): 23 s on 16 vCPUs (AMD EPYC).", "r²SCAN single point with density of states (22 atoms, 54 k-points, 432-point k-mesh for the density of states): 18 s on 16 vCPUs (AMD EPYC).", "r²SCAN+SOC single point with density of states (22 atoms, 54 k-points, 432-point k-mesh for the density of states): 60 s on 16 vCPUs (Intel Xeon).", "Together these used 58 vCPU-minutes."]}}